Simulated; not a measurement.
{"formula": "Sc2GaGe", "space_group": "Amm2", "property": "Bader charges", "method": {"name": "r²SCAN, with Bader's analysis of the density", "program": "our DFT code", "known_error": "In our tests on over 100 crystals, our DFT code's and VASP's mean charges of an element differed by 0.01 e in the median, and by about 0.3 e at most, in perchlorates, where our DFT code's match a calculation with all the electrons."}, "notes": ["A Bader charge is not an oxidation state: in a salt it's usually smaller, and in an alloy it also counts how the atoms share the space.", "Our own script averages the atoms' charges, and gives any maximum of the density on a bond between two like atoms of a non-metal or metalloid to those atoms.", "Electrons between the atoms, as in an electride, count as an atom's unless the density has a maximum there."], "values": {"mean_charges_e": {"Sc": 1.49, "Ga": -1.3, "Ge": -1.68}, "mean_basin_volumes_Å3": {"Sc": 12.4, "Ga": 25.4, "Ge": 27.6}}, "structure": {"cell": {"a": 3.801, "b": 4.049, "c": 10.104}, "sites": [["Sc", "2a", 0, 0, 0], ["Sc", "2b", 0.5, 0, 0.2755], ["Ga", "2a", 0, 0, 0.7224], ["Ge", "2b", 0.5, 0, 0.5542]], "relaxed_in": "r²SCAN", "starting_structure": "a calculated one, made by putting other elements into a structure from the Materials Project or the Crystallography Open Database and relaxing it with the learned potential PET-OMat"}, "ground_state": {"method": "r²SCAN", "program": "our DFT code", "energy_above_hull_meV_per_atom": 1, "magnetic_order": "none"}, "run_times": {"this_property": ["Our DFT code, r²SCAN single point with Bader charges (4 atoms, 2,646 k-points): 44 s on 4 vCPUs (AMD EPYC)."]}}